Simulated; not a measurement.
{"formula": "CePdIn", "space_group": "P-62m", "property": "magnetic ground state among collinear orders", "method": {"name": "r²SCAN", "program": "dft", "known_error": "On compounds of Ce, Yb and the actinides in our tests, it told rightly whether a magnet has a net moment or is an antiferromagnet in 29 of 41, and gave moments to 30 of 43 that have no magnetic order."}, "notes": ["The moments are spins alone, and a site's is that within a sphere whose radius is about 0.4 of its atom's shortest bond.", "r²SCAN leaves the 4f electron of trivalent Ce at the Fermi level, which can make an insulator a metal. A partly filled 4f shell has several states in r²SCAN, and a calculation can end in one that is up to 0.1 eV per atom above the lowest.", "r²SCAN can give a metal moments that are too large, or that the real one lacks, and can choose the wrong order.", "The moment on Ce is the spin alone, without the orbital moment, which opposes the spin and is usually larger."], "caution": "Some of these results are doubtful; see the notes after them.", "values": {"magnetic_order": "antiferromagnetic", "kind_of_order_is_decided_in_this_method": false, "net_moment_μB_per_formula_unit": 0.0, "site_moments_μB": {"Ce": [0.95, -0.95]}, "list_of_orders": [{"order": "the ground state's order (spins opposed in all of the Ce–Ce pairs at 4.00 Å, none at 4.06 Å and none at 5.56 Å)", "energy_meV_per_magnetic_atom": -1.4}, {"order": "spins opposed in all of the Ce–Ce pairs at 4.00 Å, 2/3 at 4.06 Å and none at 5.56 Å", "energy_meV_per_magnetic_atom": -0.2}, {"order": "parallel spins", "energy_meV_per_magnetic_atom": 0}, {"order": "spins opposed in none of the Ce–Ce pairs at 4.00 Å, 1/3 at 4.06 Å and 2/3 at 5.56 Å", "energy_meV_per_magnetic_atom": 0.8}]}, "structure": {"cell": {"a": 7.78, "c": 4.019}, "sites": [["Ce", "3f", 0.414, 0, 0], ["Pd", "1a", 0, 0, 0], ["Pd", "2d", "1/3", "2/3", 0.5], ["In", "3g", 0.7498, 0, 0.5]], "relaxed_in": "r²SCAN", "starting_structure": "a measured one from the Crystallography Open Database"}, "measured": ["The measured magnetic order is antiferromagnetic, at 0.1 K, by magnetisation, on a single crystal (Shen et al., arXiv:2512.22528, 2025).", "A real order can be non-collinear, or repeat over a longer distance than any of the few arrangements that are calculated."], "ground_state": {"method": "r²SCAN", "program": "dft", "energy_above_hull_meV_per_atom": 0}, "notes_on_the_results": {"notes": ["By their coarse meshes of k-points, the list's energies can be several meV off.", "Learned potentials relaxed some other structures of this formula and put them higher, and DFT didn't calculate them, so one may still be lower.", "The magnetic order is undecided, since the lowest states are too close to rank with confidence. One of them has a net moment of 1.1 μB per formula unit, and the values are for another. Spins are opposed in all of the Ce–Ce pairs at 4.02 Å and in none at 4.06 Å. The spins form alternating (001) layers, 4.0 Å apart.", "This is the lowest state found from eight collinear starts. The list's distances and energies, per Ce, are from rougher runs with fewer k-points, on the structure relaxed from parallel spins. With the two compared states relaxed and with the full k-points, this state lies 0.7 meV per Ce below parallel spins. The list leaves out further states, from +1.7 up."]}}